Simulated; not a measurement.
{"formula": "Hf2VCr3", "space_group": "R-3m", "property": "a calculation that gave no result", "of": {"calculation": "magnetocrystalline anisotropy", "settings": {"functional": "r2SCAN", "self-consistent": false}}, "method": {"name": "magnetocrystalline anisotropy, for the crystal as relaxed in r²SCAN", "program": "dft"}, "notes": ["The remaining notes are on the crystal's structure and ground state.", "r²SCAN puts the magnetic metals Cr, Fe and Co too low in energy beside many of their compounds, so one that has been made can seem unstable, most of all where that element is among its competing phases.", "r²SCAN can give a metal moments that are too large, or that the real one lacks, and can choose the wrong order."], "caution": "The crystal's structure or ground state is in some doubt; see the notes after the results.", "structure": {"cell": {"a": 5.082, "c": 12.503}, "sites": [["Hf", "6c", 0, 0, 0.3754], ["V", "3a", 0, 0, 0], ["Cr", "9d", 0.5, 0, 0.5]], "relaxed_in": "r²SCAN", "starting_structure": "a calculated one from the Alexandria database"}, "ground_state": {"method": "r²SCAN", "program": "dft", "energy_above_hull_meV_per_atom": 55, "magnetic_order": "ferrimagnetic"}, "notes_on_the_results": {"notes": ["The anisotropy is not settled, since the spins' response to spin–orbit coupling comes out unstable. An unstable response may be the method's fault, or the calculated collinear order may be no minimum.", "The remaining notes are on the crystal's structure and ground state.", "In its magnetic order, a distortion strains the crystal by up to 2.4%, which is averaged out in the structure that is given."]}, "run_times": {"this_calculation": ["r²SCAN single point with force-theorem magnetic anisotropy, stopped by an error, 3 runs (6 atoms, 432 k-points, spin-polarised): 47 to 93 s each on 16 vCPUs (AMD EPYC), summing to 3.1 min."]}}